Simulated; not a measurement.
{"formula": "SrWO4", "space_group": "I4_1/a", "property": "relaxed structure and ground state", "method": {"name": "LAK", "program": "VASP 6.6.1", "in_general": "The crystal is relaxed with density functional theory in VASP, a plane-wave PAW code, using LAK, a meta-GGA functional, with spin. DFT starts from a learned potential's guess (PET-MAD or PET-OMat) where that lies near the starting structure, and from the starting structure too where the guess goes far. A few collinear magnetic orders are tried wherever a moment survives, and the relaxation keeps the starting symmetry unless such an order lowers it. All this is at 0 K, for perfectly ordered crystals, without zero-point energy, spin–orbit coupling, a Hubbard U or long-range dispersion forces. VASP gives the energies, forces and stresses, and our own optimiser moves the atoms and the cell, with the stress corrected for the finite cutoff."}, "structure": {"origin_choice": 2, "cell": {"a": 5.457, "c": 12.033}, "sites": [["Sr", "4a", 0, 0.25, 0.125], ["W", "4b", 0, 0.25, 0.625], ["O", "16f", 0.1395, 0.0145, 0.7072]], "relaxed_in": "LAK", "starting_structure": "a calculated one from the Materials Project", "before_relaxation": {"space_group": "I4_1/a", "origin_choice": 2, "cell": {"a": 5.44, "c": 11.94}, "sites": [["Sr", "4a", 0, 0.25, 0.125], ["W", "4b", 0, 0.25, 0.625], ["O", "16f", 0.1422, 0.0144, 0.708]]}}, "values": {"volume_Å3_per_atom": 14.93, "density_g_per_cm3": 6.22, "formation_energy_eV_per_atom": -2.984, "band_gap_eV": 5.11, "least_direct_gap_eV": 5.11, "magnetic_order": "none"}, "notes_on_the_results": {"notes": ["Relaxed SrWO₄: space group I4_1/a, 12 atoms in the primitive cell, 14.93 Å³ per atom, 6.22 g/cm³", "Neighbours: Sr has 8 O (4 at 2.60 and 4 at 2.63 Å) [SrO₈ triangular dodecahedron]. W has 4 O at 1.79 Å [WO₄ tetrahedron]. O has 1 W at 1.79 Å and 2 Sr at 2.60 and 2.63 Å. The shortest Sr–W distance is 3.86 Å.", "Formation energy: −2.984 eV per atom, from fcc Sr (space group Fm-3m), bcc W (space group Im-3m) and O₂ molecules.", "Magnetism: no moments survive from a start with parallel spins.", "Band gap (LAK): 5.11 eV, direct, at Γ."]}, "run_times": {"this_calculation": ["VASP, LAK single point, 2 runs (12 atoms): 2.6 min (128 k-points) and 14 min (32 k-points, spin-polarised, light settings) on 4 vCPUs (AMD EPYC).", "The learned potential PET-OMat, finite-difference Hessian to precondition DFT's relaxation (12 atoms): 8 s on 4 vCPUs (Intel Xeon).", "VASP, LAK relaxation (12 atoms, 32 k-points, 4 steps): 4.6 min on 4 vCPUs (AMD EPYC).", "VASP, LAK single point with band energies (12 atoms, 75 k-points, bands at 52 k-points): 6.4 min on 4 vCPUs (AMD EPYC).", "Together these used 1.9 vCPU-hours."]}}